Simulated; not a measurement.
{"formula": "Y5Zr4", "space_group": "I4/mmm", "property": "a calculation that gave no result", "of": {"calculation": "the analysis of the Fermi level"}, "method": {"name": "the analysis of the Fermi level, for the crystal as relaxed in r²SCAN", "program": "dft"}, "caution": "The crystal's structure or ground state is in some doubt; see the notes after the results.", "structure": {"cell": {"a": 10.384, "c": 4.72}, "sites": [["Y", "2a", 0, 0, 0], ["Y", "8h", 0.3292, 0.3292, 0], ["Zr", "8i", 0.3522, 0, 0]], "relaxed_in": "r²SCAN", "starting_structure": "a calculated one from the Alexandria database"}, "ground_state": {"method": "r²SCAN", "program": "dft", "energy_above_hull_meV_per_atom": 147, "magnetic_order": "antiferromagnetic", "kind_of_order_is_decided_in_this_method": false}, "notes_on_the_results": {"notes": ["The DFT code has no result, since this run didn't finish.", "The remaining notes are on the crystal's structure and ground state.", "The magnetic order is undecided, since the lowest states are too close to rank with confidence. DFT often gives a metal weak moments that the real one lacks, so this one's may not be real.", "In its magnetic order, a distortion strains the crystal by up to 0.5% and shifts atoms by up to 0.02 Å, which is averaged out in the structure that is given."]}, "run_times": {"this_calculation": ["r²SCAN single point with density of states (36 atoms, 60 k-points, 315-point k-mesh for the density of states, spin-polarised): 28 min on 32 vCPUs (AMD EPYC).", "r²SCAN single point with density of states, with its SCF unconverged, 2 runs (36 atoms, 192 k-points, 315-point k-mesh for the density of states, spin-polarised): 89 min to 2.6 h each on 32 vCPUs (AMD EPYC).", "r²SCAN single point with density of states, out of memory (36 atoms, 192 k-points, 315-point k-mesh for the density of states, spin-polarised): 5 s on 32 vCPUs (AMD EPYC).", "Together these used 146 vCPU-hours."]}}